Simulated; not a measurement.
{"formula": "Fe3Co2Ir4", "space_group": "C2/m", "property": "altermagnetism and spin splitting", "method": {"name": "r²SCAN", "program": "dft", "known_error": "Its classing of a given order agreed with a second analysis for all 137 antiferromagnets in our tests, so it is as sure as the calculated order and structure."}, "notes": ["The values leave out spin–orbit coupling.", "The remaining notes are on the crystal's structure and ground state.", "r²SCAN puts the magnetic metals Cr, Fe and Co too low in energy beside many of their compounds, so one that has been made can seem unstable, most of all where that element is among its competing phases.", "r²SCAN can give a metal moments that are too large, or that the real one lacks, and can choose the wrong order."], "structure": {"cell": {"a": 8.177, "b": 3.734, "c": 7.949, "beta": 106.74}, "sites": [["Fe", "2a", 0, 0, 0], ["Fe", "4i", 0.3326, 0, 0.4305], ["Co", "4i", 0.329, 0, 0.7737], ["Ir", "4i", 0.0109, 0, 0.339], ["Ir", "4i", 0.3356, 0, 0.1109]], "relaxed_in": "r²SCAN", "starting_structure": "a calculated one from the Alexandria database"}, "values": {"is_altermagnet": false, "largest_spin_moment_within_a_sphere_μB": 3.12}, "ground_state": {"method": "r²SCAN", "program": "dft", "energy_above_hull_meV_per_atom": 104, "magnetic_order": "antiferromagnetic"}, "notes_on_the_results": {"notes": ["In the calculated order, spins are parallel out to 2.69 Å, and opposed in all of the Fe2–Fe2 pairs at 2.72 Å and in all of the Co–Fe2 pairs at 2.74 Å. An element's sites are numbered as they come in the structure. The real crystal's pattern can be another.", "It isn't an altermagnet, since a translation takes one spin's atoms to the other's, which makes the two spins' bands the same at every k-point. None of the orders that were searched is one."]}}